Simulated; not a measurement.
{"step": "TaHCp2* → TaH(Cp)* + (Cp)*", "abbreviations": {"Cp": "cyclopentadienyl, C5H5"}, "face": "ε-TaN(10-11)", "about": "Part of a network of reactions for the thermal atomic layer deposition of TaN on itself. The slab was cut from the crystal at rev-vdW-DF2's lattice (a = 5.210, c = 2.913 Å), and is 9.2 Å thick, with its lowest 58% of atoms held and N outermost. In rev-vdW-DF2 it had the lowest surface energy of 12 endings with the film's own formula, of 4 low-index faces that aren't polar, each in its smallest cell. In rev-vdW-DF2's tests of this slab with Cl, CO and an adatom, a finer k-mesh than the energies' moved an energy of adsorption by up to 0.02 eV (0.7%), a wider cell (where the site was the same) by 0.006 eV (0.3%), and more held layers by 0.03 eV (1.1%), where the percentages are of those energies' mean size. Vibrations are taken on a rigid slab, so by the reduced mass the stretch of a bond to one of its N, other than H's, can be a quarter or more too low. The film is taken to be this form of the crystal, though it may grow in another, or be amorphous.", "method": "Plane-wave PAW DFT in our DFT code. rev-vdW-DF2 made the structures and vibrations, from starts that learned potentials proposed, and r²SCAN+rVV10, optB88-vdW and RPBE are single points on those structures. optB88-vdW is close kin to rev-vdW-DF2, so their agreement shows little, and RPBE has no dispersion, so it binds large fragments too weakly. A star marks what is adsorbed. Each fragment is alone in its cell on a clean face, where a film that grows is crowded and rough. Energies are electronic, with no zero-point energy unless they say so. The slab is Ta84N84, with its lowest 98 atoms held, in a cell of 1.96 nm² by 27.5 Å, with a dipole correction. Its k-mesh is 2×2 shifted for structures and 2×2 shifted for energies, which are extrapolated from a Gaussian smearing of 0.2 eV. Each energy had a search for lower electronic states. rev-vdW-DF2's also tested for a magnet, and the other methods have spin only where it found one. Wavenumbers are with the slab held still, so by the reduced mass the stretch of a bond to one of its atoms is too low, by up to about half where that atom is much the lighter. Reactants and products are each at their lowest found, and apart, from runs that aren't among those timed here. Atoms count as bonded within 1.22 times the sum of their covalent radii plus 0.1 Å, and hollows of different stacking aren't told apart.", "search": "The learned potential PET-MAD began 64 scans, and refined the lowest, which it also tried at 24 other places. Another learned potential climbed from 32 copies of the lowest tops. DFT tried 4 of the lowest paths, and a lower one may exist. Moves between sites and conformers are taken to be faster than the step. One calculator jumped between all these structures, which is the likely cause of any warning on its trajectory's energy.", "known_errors": ["Against 15 barriers of small molecules on Ru, Rh, Ir and NiAl, derived from measurements (three are those of functionals that match molecular beams, one of them RPBE), the mean absolute error was 0.41 eV (46% of the mean size) in rev-vdW-DF2, 0.50 (55%) in r²SCAN+rVV10, 0.35 (39%) in optB88-vdW and 0.16 (18%) in RPBE. On average rev-vdW-DF2 put the 7 from the gas 0.56 eV (77%) too low, the 5 splittings on the surface 0.29 eV (31%) too low and the 3 recombinations 0.28 eV (22%) too high. In rev-vdW-DF2, 29 differences between them of over 0.2 eV (0.87 on average) were 58% off, and 86% had the right sign. So rev-vdW-DF2 missed our pass mark (0.2 eV and 25%, with differences under 50% off and 85% right in sign). RPBE met it. Trends between faces are barely tested. No measured case had a halogen, a precursor or a large ligand, or was on Mo or a silicide.", "In all 26 whole reactions that were checked against tabulated enthalpies (of metal halides, carbonyls and RuO₄), all four methods put the way from the gaseous precursor to the film too far uphill, by a mean 1.6 to 1.9 eV a molecule (47% to 57% of the mean size). Their spread doesn't show this error, and how it's shared among the steps is unknown.", "A random 162 steps were searched again on PET-MAD alone, about three times as hard and from another seed. In rev-vdW-DF2 its top was over 0.1 eV lower (about 14% of a typical barrier) in 24, and that much higher in 11. Only 10 of the lower ones were converged saddles that lead to the products, and those were at most 0.5 eV lower.", "As a test of the program alone, VASP made r²SCAN+rVV10 single points on the same structures for 1099 steps of smaller fragments without spin. Its barriers differed from our DFT code's by a mean 0.004 eV (0.6% of their mean size), and by at most 0.03."], "outcome": "The top is a saddle that was converged on DFT's forces, with a negative curvature along its mode. DFT relaxations from its two sides gave the structures before and after it. Those could stop at 0.05 eV/Å, so either may be a shelf and no true minimum.", "top_above_the_reactants_eV": {"rev-vdW-DF2": 0.54, "r²SCAN+rVV10": 0.63, "optB88-vdW": 0.5, "RPBE": 0.41, "range": "0.22 eV, 42% of their mean size (0.13 eV without RPBE)"}, "reaction_energy_eV": {"rev-vdW-DF2": -0.65, "r²SCAN+rVV10": -0.68, "optB88-vdW": -0.67, "RPBE": -0.93, "range": "0.28 eV, 38% of their mean size (0.03 eV without RPBE)", "signs": "agree"}, "rates": {"about": "By transition-state theory, at kT/h over the highest in free energy of the top and the two sides, with no tunnelling, diffusion or count of equivalent paths. Where two fragments meet, a constant is per site, and is to be multiplied by both coverages. The adsorbate's atoms vibrate harmonically on a rigid slab, with imaginary modes and those under 50 cm⁻¹ raised to that, which understates the entropy of what is loosely bound.", "°C": [200, 300, 400], "forward": {"rev-vdW-DF2_zero_point_change_to_the_top_eV": 0.03, "rev-vdW-DF2_prefactor_over_the_top_at_300_°C_per_s": "9.2e+12", "log10_rate_constant_per_s": {"rev-vdW-DF2": [6.9, 8.0, 8.7], "r²SCAN+rVV10": [5.9, 7.1, 8.0], "optB88-vdW": [7.3, 8.3, 9.0], "RPBE": [8.2, 9.1, 9.7], "range": [2.3, 2.0, 1.7], "range_without_RPBE": [1.4, 1.2, 1.0]}}, "backward": {"rev-vdW-DF2_zero_point_change_to_the_top_eV": -0.03, "rev-vdW-DF2_prefactor_over_the_top_at_300_°C_per_s": "4.0e+12", "log10_rate_constant_per_s": {"rev-vdW-DF2": [0.2, 2.4, 3.9], "r²SCAN+rVV10": [-1.1, 1.3, 3.0], "optB88-vdW": [0.4, 2.5, 4.1], "RPBE": [-1.4, 1.1, 2.8], "range": [1.8, 1.4, 1.3], "range_without_RPBE": [1.5, 1.2, 1.1]}}}, "in_rev-vdW-DF2": {"apart": {"TaHCp2*": "Ta to 2 N and 4 Ta; C to 1 Ta (×2); C to 2 Ta; C to 3 Ta; H to 1 Ta (×2)", "TaH(Cp)*": "Ta to 2 N and 4 Ta; H to 1 Ta", "(Cp)*": "C to 1 Ta (×2); C to 2 Ta; C to 3 Ta"}, "along_the_path": {"before": {"eV_against_the_top_on_the_structures_mesh": -0.55, "parting_Ta1–C12_Å": 2.7, "bonded": "Ta to 2 N and 4 Ta; C to 2 Ta; C to 3 Ta; H to 1 Ta (×2); C to 1 Ta (×2)"}, "top": {"eV_against_the_top_on_the_structures_mesh": 0.0, "parting_Ta1–C12_Å": 2.73, "bonded": "Ta to 2 N and 4 Ta; C to 2 Ta; C to 1 Ta (×3); H to 1 Ta"}, "after": {"eV_against_the_top_on_the_structures_mesh": -0.57, "parting_Ta1–C12_Å": 3.36, "bonded": "Ta to 2 N and 4 Ta; C to 1 Ta (×5); H to 1 Ta"}}, "at_the_top": {"bonds_to_the_slab_Å": {"Ta1–N(s)": [2.16, 2.16], "Ta1–Ta(s)": [2.77, 3.01, 3.09, 3.34], "C12–Ta(s)": [2.52, 2.74], "C14–Ta(s)": [2.61], "C18–Ta(s)": [2.59], "C20–Ta(s)": [2.33], "H22–Ta(s)": [2.05]}, "own_bonds_Å": {"Ta1–C2": 2.4, "Ta1–C4": 2.34, "C2–C4": 1.43, "Ta1–C6": 2.32, "C4–C6": 1.45, "Ta1–C8": 2.41, "C6–C8": 1.44, "Ta1–C10": 2.43, "C2–C10": 1.43, "C8–C10": 1.41, "Ta1–C12": 2.73, "Ta1–H13": 1.98, "C12–C14": 1.5, "C14–C16": 1.42, "C16–C18": 1.42, "C12–C20": 1.46, "C18–C20": 1.41, "Ta1–H22": 1.94}, "bader_charge_e": -0.28, "bader_charges_e": {"Ta1": 1.45, "C2": -0.15, "C4": -0.17, "C6": -0.25, "C8": -0.12, "C10": -0.14, "C12": -0.35, "C14": -0.24, "C16": -0.08, "C18": -0.13, "C20": -0.18}, "work_function_eV": {"clean": 4.27, "with_it": 3.66}, "d_band_centre_of_the_bonded_atoms_when_clean_eV": 0.92, "largest_move_of_a_slab_atom_Å": 0.16, "wavenumbers_cm-1": "75i 60 70 84 96 112 138 151 169 190 226 301 331 336 342 543 576 583 591 642 652 754 762 767 795 799 802 806 812 829 850 868 875 889 897 954 982 1024 1031 1048 1058 1061 1088 1119 1121 1209 1224 1242 1281 1309 1351 1364 1370 1393 1407 1411 2551 2970 3014 3124 3126 3130 3148 3153 3170 3173", "structure_Å": "Ta1 0.00 0.00 1.08; C2 0.96 -0.96 3.05; H3 0.88 -2.03 3.26; C4 1.98 -0.33 2.29; H5 2.88 -0.79 1.89; C6 1.69 1.09 2.23; H7 2.41 1.86 1.91; C8 0.52 1.30 3.03; H9 0.03 2.26 3.18; C10 0.06 0.05 3.50; H11 -0.83 -0.11 4.11; C12 -2.55 -0.95 1.26; H13 -1.60 -0.85 1.86; C14 -3.05 -2.36 1.30; H15 -2.38 -3.19 1.55; C16 -4.40 -2.28 1.74; H17 -5.05 -3.13 1.92; C18 -4.76 -0.93 1.99; H19 -5.73 -0.60 2.37; C20 -3.62 -0.12 1.82; H21 -3.49 0.91 2.16; H22 -1.20 1.52 1.08; Ta(s) -1.50 -1.15 -1.26; Ta(s) 1.75 -1.64 -0.87; Ta(s) -1.84 2.09 -0.78; N(s) -0.40 0.63 -0.94; Ta(s) 1.52 1.70 -0.50; N(s) -0.06 -1.94 0.13; Ta(s) -4.24 -0.13 -0.42; Ta(s) -3.95 -3.57 -0.83"}}, "notes": ["Whatever has over nine atoms other than H is in a wider cell than the rest. Each energy is taken against its own cell's clean slab."], "doubts": ["Some of these results are doubtful; see the notes after them."], "notes_on_the_results": {"doubts": ["TaHCp2* has a ring that lies on the slab, and holds its Ta by only one carbon, so it's well on the way to splitting."]}, "run_times": ["a search for a fragment's poses with the learned potential PET-MAD (190 atoms): 1,931 s on 16 vCPUs (AMD EPYC).", "a search for a step's saddles with the learned potential PET-MAD (190 atoms): 4,160 s on 16 vCPUs (AMD EPYC).", "rev-vdW-DF2 search for a saddle and its ends in our DFT code, with the learned potential PET-MAD choosing the steps, 2 runs (190 atoms): 4,567 to 9,860 s each on 16 vCPUs (AMD EPYC, Intel Xeon).", "rev-vdW-DF2 relaxation of a slab in our DFT code (168 atoms): 202 s on 16 vCPUs (Intel Xeon).", "a run of our DFT code that needed more memory, 2 runs (168 to 190 atoms): 312 to 358 s each on 16 vCPUs (AMD EPYC).", "rev-vdW-DF2 single point on a slab in our DFT code, with a search for lower electronic states, 2 runs (168 to 190 atoms): 890 to 1,129 s each on 32 vCPUs (AMD EPYC, Intel Xeon).", "r²SCAN+rVV10 single point on a slab in our DFT code, with a search for lower electronic states, 2 runs (168 to 190 atoms): 629 to 1,000 s each on 16 vCPUs (AMD EPYC, Intel Xeon).", "optB88-vdW single point on a slab in our DFT code, with a search for lower electronic states, 2 runs (168 to 190 atoms): 496 to 508 s each on 16 vCPUs (Intel Xeon).", "RPBE single point on a slab in our DFT code, with a search for lower electronic states, 2 runs (168 to 190 atoms): 168 to 431 s each on 16 vCPUs (AMD EPYC, Intel Xeon).", "rev-vdW-DF2 single point on a slab in our DFT code, with a search for lower electronic states (168 atoms): 192 s on 16 vCPUs (AMD EPYC).", "searches for saddles and their ends with a learned potential, and not DFT (190 atoms): 33 s on one shared H100.", "rev-vdW-DF2 force constants of an adsorbate by finite differences in our DFT code, 4 runs (190 atoms): 4,379 to 8,109 s each on 16 vCPUs (AMD EPYC, Intel Xeon)."]}